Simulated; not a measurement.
{"formula": "ZrIrAs", "space_group": "F-43m", "property": "infrared spectrum", "method": {"name": "r²SCAN, from the harmonic vibrations at Γ and the Born charges", "program": "dft", "known_error": "In our tests of r²SCAN on 200 measured infrared and Raman lines of 41 crystals, half of the frequencies were within 1.6% and nine in ten within 7%, soft ones worst, but no intensity was compared with a measurement."}, "notes": ["By symmetry, the optical modes are 2T2, seen in both Raman and infrared spectra.", "Only a few kinds of bond are examined in naming a mode's motion, so it may also stretch others.", "The lines are at their harmonic, transverse frequencies. Stability away from Γ wasn't calculated. Intensities are areas, averaged over directions and for a mole of the formula as it's written. A relative one has the largest as 100. Only the main shares of the kinetic energy are given.", "The values leave out spin–orbit coupling.", "The remaining notes are on the crystal's structure and ground state.", "With spin–orbit coupling a gap in r²SCAN is usually too narrow, so it needn't be nearer the real one than the gap without."], "caution": "Some of these results are doubtful; see the notes after them.", "values": {"infrared_active_lines": 2, "strongest_line_cm-1": 220, "its_intensity_km_per_mol": 369, "total_intensity_km_per_mol": 701, "highest_polar_longitudinal_frequency_cm-1": 238, "lines": [{"frequency_cm-1": 169, "symmetry": "T2", "relative_intensity": 90, "raman_active": true, "kinetic_energy": "As 68%, Ir 31%", "motion": "stretches Ir–As"}, {"frequency_cm-1": 220, "symmetry": "T2", "relative_intensity": 100, "raman_active": true, "kinetic_energy": "Zr 74%"}]}, "structure": {"cell": {"a": 6.123}, "sites": [["Zr", "4a", 0, 0, 0], ["Ir", "4c", 0.25, 0.25, 0.25], ["As", "4b", 0.5, 0.5, 0.5]], "relaxed_in": "r²SCAN", "starting_structure": "a calculated one from the Materials Project"}, "ground_state": {"method": "r²SCAN", "program": "dft", "energy_above_hull_meV_per_atom": 0, "magnetic_order": "none"}, "notes_on_the_results": {"notes": ["The second strongest line, at 169 cm⁻¹, is 90% as strong as the strongest, so a small error could make them change places.", "The Born charges, as means over directions and each element's atoms, are 3.14 for Zr, −4.52 for Ir and 1.39 for As. A flat surface's strongest phonon polariton, at which the permittivity is −1, lies at 236 cm⁻¹.", "The remaining notes are on the crystal's structure and ground state.", "At its size, the gap in r²SCAN is typically 20 to 40% too narrow, by our tests, and can be under half the real one."]}, "run_times": {"this_property": ["r²SCAN DFPT Γ-point phonons, permittivity and Born charges with their ground state (3 atoms, 9×9×9 k-mesh, further k-points of its own for the field's response): 32 s on 4 vCPUs (Intel Xeon Platinum 8488C)."]}}